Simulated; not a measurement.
{"formula": "TiIrPdAl", "space_group": "F-43m", "property": "Mössbauer parameters", "of": {"nucleus": "193Ir"}, "method": {"name": "r²SCAN", "program": "dft", "known_error": "In our tests its isomer shifts missed 7 measured ones by 0.12 mm/s on average, of a range of 2.5, but none was in an alloy."}, "notes": ["The parameters are for atoms at rest. They are calculated with harder PAW data than usual. Velocities are for the γ ray of 73 keV.", "The isomer shift is against Ir metal, from the density at the nucleus by a straight line that is fitted to the measured shifts of 7 sites. So few sites make the known error itself unsure, and five of them are complex ions, which we calculated in salts of our own choice.", "The values leave out spin–orbit coupling."], "values": {"sites": {"Ir": {"isomer_shift_mm_per_s": 1.15, "quadrupole_splitting_mm_per_s": 0}}}, "structure": {"cell": {"a": 6.158}, "sites": [["Ti", "4a", 0, 0, 0], ["Ir", "4c", 0.25, 0.25, 0.25], ["Pd", "4d", 0.75, 0.75, 0.75], ["Al", "4b", 0.5, 0.5, 0.5]], "relaxed_in": "r²SCAN", "starting_structure": "a calculated one from the Alexandria database"}, "ground_state": {"method": "r²SCAN", "program": "dft", "energy_above_hull_meV_per_atom": 37, "magnetic_order": "none"}, "notes_on_the_results": {"notes": ["By Löwdin's projections, Ir's d orbitals hold 8.11 electrons. These counts move charge from anions to cations, so they compare only between sites with like neighbours, and to about 0.03 electron."]}, "run_times": {"this_property": ["r²SCAN single point with electric field gradients, 2 runs (4 atoms, 800 eV cutoff): 30 s (19×19×19 k-mesh) and 70 s (26×26×26 k-mesh) on 4 vCPUs (AMD EPYC).", "r²SCAN single point (4 atoms, 15×15×15 k-mesh): 8 s on 4 vCPUs (AMD EPYC).", "Together these used 7.2 vCPU-minutes."]}}